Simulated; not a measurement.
{"formula": "SrGeOSe2", "space_group": "P2_12_12_1", "property": "a calculation that gave no result", "of": {"calculation": "a search for hops in a learned potential", "settings": {"ion": "Sr", "by": "interstitial"}}, "method": {"name": "a search for hops in a learned potential, for the crystal as relaxed in r²SCAN", "program": "UPET 0.3.1, and the DFT code"}, "notes": ["The remaining notes are on the crystal's structure and ground state.", "The gap in r²SCAN is typically 20 to 30% too narrow, by our tests."], "structure": {"cell": {"a": 4.695, "b": 8.38, "c": 12.666}, "sites": [["Sr", "4a", 0.0816, 0.0668, 0.146], ["Ge", "4a", 0.2325, 0.3393, 0.5671], ["O", "4a", 0.0209, 0.82, 0.0384], ["Se", "4a", 0.0777, 0.2502, 0.7297], ["Se", "4a", 0.079, 0.4132, 0.0324]], "relaxed_in": "r²SCAN", "starting_structure": "a calculated one from the Open Quantum Materials Database"}, "ground_state": {"method": "r²SCAN", "program": "dft", "energy_above_hull_meV_per_atom": 0, "magnetic_order": "none"}, "notes_on_the_results": {"notes": ["No barrier is given for interstitial Sr, since the search in the learned potential failed to reach the saddle of a hop that may decide the barrier, and a second search, in PET-OMat, gave no sound path either. So DFT had no sound path to calculate. The search ran in the learned potential PET-MAD, in a supercell of 80 atoms that repeats every 12.6 Å, with the crystal's lattice held. The interstitial and its saddles were then relaxed again in a cell of 320 atoms (21.0 Å), whose energies are given. The potential has no notion of charge. The interstitial can rest in several forms. Form A is at (0.14, 0.09, 0.91), with 1 O at 2.62 Å, 5 Se at 2.86 to 3.33 Å and 1 Ge at 2.97 Å. Form B, which is 0.38 eV higher, is a pair of Sr atoms 3.19 Å apart that share one Sr site. Form C, which is 0.38 eV higher, is at (0.17, 0.43, 0.28), with 1 O at 2.62 Å, 4 Se at 2.88 to 3.14 Å and 1 Sr at 3.19 Å. Energies are counted from the interstitial's lowest form. The interstitial's lowest hops are one from form A to form B, in which 2 atoms move together, by 2.02 and 1.91 Å, with its saddle at 0.44 eV; one from form A to form A, in which 2 atoms move together, by 3.86 and 2.97 Å, at 0.73 eV; one from form A to form C, in which 2 atoms move together, by 3.97 and 1.91 Å, at 0.74 eV; one from form A to form B, in which 2 atoms move together, by 3.10 and 1.91 Å, at 0.74 eV; one from form A to form C, in which 2 atoms move together, by 3.61 and 1.91 Å, at 0.75 eV. Of 40 candidate hops, 22 were followed to a saddle, and 9 of those proved to be several hops in a row. The search dropped 3 of the 40 beforehand, for lying over about 5 eV halfway or for sliding to another resting place. As the potential relaxes them, without DFT, the hops that it followed to a saddle cross the crystal along c at 0.73 eV, which is at best an upper limit. That figure doesn't count as a value. Halfway along, and roughly relaxed by the potential in the smaller cell, one hop whose saddle wasn't reached lies at 0.28 eV (though its saddle is probably over 0.35). The search broke down there, so that is no result. The search was then repeated with PET-OMat as the potential. As the potential relaxes them, without DFT, the hops that it followed to a saddle cross the crystal along c at 0.40 eV, which is at best an upper limit. That figure doesn't count as a value. Halfway along, and roughly relaxed by the potential in the smaller cell, one hop whose saddle wasn't reached lies at 0.65 eV. The search broke down there, so that is no result. Every barrier, place, length and energy here, but the perfect crystal's, comes from structures that the learned potential relaxed and DFT didn't. Fixed settings of the search for hops, unless a run says otherwise: BFGS relaxes the defect's forms to 0.015 eV/Å or for 150 steps, whichever comes first. Each hop is first relaxed halfway along, in up to 5 of the roomiest ways past the atoms in between. Only hops that may bear on a barrier, and a few more, get a band, by one of those ways. Another way gets one only if its middle lies below that band's top, so a lower way can be missed. A band starts with 5 to 9 images between its ends, and has springs of 1 eV/Å² and the improved tangent. FIRE moves it to 0.3 eV/Å or for 25 steps, and then, with its top image climbing and looser limits for the others, to 0.04 eV/Å or for 80 steps. A band that passes a resting place is split there. A top image that hasn't settled is then moved on its own, by BFGS. A hop is given up if its ends relax to other places, if over 0.12 eV/Å is left on its top image, or if an atom jumps over 2.2 Å between images. In a larger cell BFGS relaxes each form and saddle to 0.01 eV/Å or for 110 steps, with a saddle kept from moving along its unstable mode, or along its band if none is found. It counts as lost there if its fastest atom's distance to one of its 4 nearest neighbours changes by over 0.3 Å. Any band still running 120 minutes into the search is stopped, and so is any relaxation at 180 minutes. Fixed settings of the denser bands in PET-MAD: up to 12 hops that still have no saddle, and may decide the easiest path or the barrier that was asked for, get such bands from two starts, and keep the lower. Those have 7 to 35 images between their ends, whatever number the run has set, and springs of 5 eV/Å². FIRE moves them whole for up to 250 steps, and only then do their top images climb, by BFGS. They are given up 220 minutes into the search, and in this potential the search's other two limits on time are 180 minutes longer than usual. Within one search, any second potential only recalculates the energies, with no atom moved, and its figures aren't given here."]}, "run_times": {"this_calculation": ["The learned potential PET-MAD, relaxations and nudged elastic bands for an interstitial's hops, then single points of the smaller cell in PET-OMat (81 atoms, at least 22 paths, minima and saddles relaxed again with 321 atoms): 65 min on 16 vCPUs (Intel Xeon).", "The learned potential PET-OMat, relaxations and nudged elastic bands for an interstitial's hops, then single points of the smaller cell in PET-MAD (81 atoms, at least 14 paths, minima and saddles relaxed again with 321 atoms): 24 min on 16 vCPUs (AMD EPYC).", "Together these used 24 vCPU-hours."]}}